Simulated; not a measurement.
{"formula": "Ti2(PO4)3", "space_group": "R-3c", "property": "surface energy and work function", "of": {"face": "(1 0 -1 1)", "termination": "O (out of TiO), with half a plane of O at 1.01 Å, P at 1.21 Å, O at 1.42 Å, O at 1.52 Å, Ti (out of TiO) at 1.98 Å and O at 2.46 Å beneath it as cut"}, "method": {"name": "r²SCAN on a slab", "program": "dft", "known_error": "In our r²SCAN tests on four faces of Fe and Ni, work functions were 0.25 to 1.0 eV too low, and Fe's mean surface energy matched measurement; other magnets' are untested."}, "notes": ["The slab was started in the crystal's magnetic order, and no other was tried at the face.", "The surface stress is rough: in our test on one face of a metal, it went from 0.8 to 1.9 N/m with the mesh and the thickness.", "The cut isn't flat, but goes round some atoms.", "The cut breaks 9.1 Ti–O (1.91 to 1.95 Å) bonds per nm², for the two new faces together.", "The slab is bare and stoichiometric. A learned potential (PET-OMat) chose its cut and starting positions, from which r²SCAN relaxed it, with its middle held. A reconstruction may have been missed, and no other thickness was tried.", "The remaining notes are on the crystal's structure and ground state.", "r²SCAN can give a metal moments that are too large, or that the real one lacks, and can choose the wrong order."], "caution": "Some of these results are doubtful; see the notes after them.", "structure": {"cell": {"a": 8.575, "c": 21.917}, "sites": [["Ti", "12c", 0, 0, 0.1409], ["P", "18e", 0.2816, 0, 0.25], ["O", "36f", 0.0312, 0.1964, 0.1937], ["O", "36f", 0.0314, 0.1989, 0.9076]], "relaxed_in": "r²SCAN", "starting_structure": "a calculated one from the Materials Project", "slab": {"atoms": 68, "thickness_A": 14.1, "surface_cell": {"a": 8.57, "b": 8.82, "gamma": 119.1}}}, "values": {"surface_energy_J_per_m2": 0.86, "work_function_eV": null, "tensile_surface_stress_averaged_over_directions_N_per_m": 1.4, "outer_atoms_move_out_from_slab_middle_A": {"O": -0.08}}, "ground_state": {"method": "r²SCAN", "program": "dft", "energy_above_hull_meV_per_atom": 55, "magnetic_order": "ferromagnetic", "kind_of_order_is_decided_in_this_method": false}, "notes_on_the_results": {"notes": ["The crystal has next to no gap, but the slab has one of 0.44 eV, and its Fermi level is taken at the middle of that. So its levels are unreliable, and aren't given as values.", "By its gap, even the slab's middle seems to have lost the crystal's carriers. So the surface energy and stress may depend on the slab's thickness, and needn't be a thick crystal's.", "Relaxing moves O atoms by up to 1.2 Å, so the values are of a face that has rearranged, and may no longer end as it was cut.", "The remaining notes are on the crystal's structure and ground state.", "The magnetic order is undecided, since the lowest states are too close to rank with confidence.", "The ground state's Fermi level lies about 0.2 eV below a gap of about 3.1 eV, with 2 holes between them for every 34 atoms. The crystal's carriers and moments are those of holes in its anions' p bands. A functional without exact exchange spreads such holes too far, and so can a hybrid on the same symmetric structure. A real crystal would probably trap them, on single anions or in bonds between two, and not be a magnetic metal."]}, "run_times": {"this_property": ["The learned potential PET-OMat, first guess at the structure, which DFT may not use (34 atoms): 10 s on 4 vCPUs (AMD EPYC).", "The learned potential PET-OMat, screening and relaxations of candidate slabs, 5 runs: from 11 s (at most 96 atoms) to 21 min (at most 200 atoms, 10 faces) on 16 vCPUs (Intel Xeon), summing to 32 min.", "r²SCAN relaxation in a fixed cell, 3 runs (spin-polarised, cell with vacuum): from 3.7 min (68 atoms, 25 k-points, 9 steps) to 9.6 min (68 atoms, 25 k-points, 10 steps) on 16 vCPUs (Intel Xeon), summing to 19 min.", "r²SCAN single point, 6 runs (spin-polarised): from 3.6 min (68 atoms, 49 k-points, cell with vacuum) to 11 min (34 atoms, 560 k-points) on 16 vCPUs (Intel Xeon), summing to 44 min.", "r²SCAN single point with band energies, 3 runs (spin-polarised, cell with vacuum): from 89 s (68 atoms, 49 k-points, bands at 16 k-points) to 8.2 min (102 atoms, 35 k-points, bands at 17 k-points) on 16 vCPUs, summing to 12 min.", "Together these used 28 vCPU-hours.", "These runs were for 3 cuts of its faces together."]}}